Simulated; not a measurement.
{"formula": "YbAtF", "space_group": "P4/nmm", "property": "Bader charges", "method": {"name": "r²SCAN+rVV10, with Bader's analysis of the density", "program": "our DFT code", "known_error": "In our tests on over 100 crystals, our DFT code's and VASP's mean charges of an element differed by 0.01 e in the median, and by about 0.3 e at most, in perchlorates, where our DFT code's match a calculation with all the electrons."}, "notes": ["A Bader charge is not an oxidation state: in a salt it's usually smaller, and in an alloy it also counts how the atoms share the space.", "Our own script averages the atoms' charges, and gives any maximum of the density on a bond between two like atoms of a non-metal or metalloid to those atoms.", "The values leave out spin–orbit coupling.", "The remaining notes are on the crystal's structure and ground state.", "Nearly all the compounds of At from which the hull is built are copies of like elements' compounds, so a missing competing phase is likelier than usual.", "r²SCAN puts ytterbium's filled 4f states too high, so the real gap may be much wider than r²SCAN's.", "With spin–orbit coupling a gap in r²SCAN+rVV10 is usually too narrow, so it needn't be nearer the real one than the gap without."], "caution": "The crystal's structure or ground state is in some doubt; see the notes after the results.", "structure": {"origin_choice": 2, "cell": {"a": 4.045, "c": 9.276}, "sites": [["Yb", "2c", 0.25, 0.25, 0.1385], ["At", "2c", 0.25, 0.25, 0.6772], ["F", "2a", 0.75, 0.25, 0]], "relaxed_in": "r²SCAN+rVV10", "starting_structure": "a guess, made by putting other elements into another crystal's structure, with its cell estimated from like compounds, by learned potentials and a fit to DFT's volumes"}, "values": {"mean_charges_e": {"Yb": 1.58, "At": -0.72, "F": -0.87}, "mean_basin_volumes_Å3": {"Yb": 16.2, "At": 47.0, "F": 12.7}}, "ground_state": {"method": "r²SCAN+rVV10", "program": "our DFT code", "energy_above_hull_meV_per_atom": 0, "magnetic_order": "none"}, "notes_on_the_results": {"notes": ["The remaining notes are on the crystal's structure and ground state.", "One compound that might be among its lowest competing phases, Yb₆At₁₃ (structure by analogy, space group P-1, with 38 atoms in its primitive cell), went uncalculated, so the energy above the hull may be too low.", "r²SCAN binds trivalent Yb too weakly, by about 0.6 eV for each Yb atom beyond its usual error, and divalent YbCl₂ by 0.4, in our tests against measurement. Spin–orbit coupling, left out unless a result names it, is strong in At. In our r²SCAN tests it raised four astatides' formation energies by 0.2 eV per At atom, lowered KAtF₄'s by as much, and narrowed the astatides' gaps by up to 0.9 eV.", "Spin–orbit coupling takes the ground state's density of states at the Fermi level from 0.00 to 1.47 per eV per atom."]}, "run_times": {"this_property": ["Our DFT code, r²SCAN+rVV10 single point with Bader charges (6 atoms, 256 k-points): 25 s on 4 vCPUs (Intel Xeon)."]}}